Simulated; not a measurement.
{"step": "HfF2* → HfF* + F*", "face": "HfN(100)", "about": "Part of a network of reactions for the thermal atomic layer deposition of HfN on itself. The slab was cut from the crystal at rev-vdW-DF2's lattice (a = 4.529 Å), and is 6.9 Å thick, with its lowest 50% of atoms held and Hf and N outermost. In rev-vdW-DF2 it had the lowest surface energy of 6 endings with the film's own formula, of 6 low-index faces that aren't polar, each in its smallest cell. In rev-vdW-DF2's tests of this slab with Cl, CO and an adatom, a finer k-mesh than the energies' moved an energy of adsorption by up to 0.02 eV (1.1%), a wider cell (where the site was the same) by 0.01 eV (0.6%), and more held layers by 0.07 eV (3.0%), where the percentages are of those energies' mean size. Its low work function can bring the program's warning of density in the vacuum, but 7.5 Å more vacuum moved the energies of NH₃, NH₂ and Br by at most 0.001 eV (0.1% of their binding). Vibrations are taken on a rigid slab, so by the reduced mass the stretch of a bond to one of its N, other than H's, can be a quarter or more too low.", "method": "Plane-wave PAW DFT in our DFT code. rev-vdW-DF2 made the structures and vibrations, from starts that learned potentials proposed, and r²SCAN+rVV10, optB88-vdW and RPBE are single points on those structures. optB88-vdW is close kin to rev-vdW-DF2, so their agreement shows little, and RPBE has no dispersion, so it binds large fragments too weakly. A star marks what is adsorbed. Each fragment is alone in its cell on a clean face, where a film that grows is crowded and rough. Energies are electronic, with no zero-point energy unless they say so. The slab is Hf40N40, with its lowest 40 atoms held, in a cell of 1.03 nm² by 25 Å, with a dipole correction. Its k-mesh is 2×2 shifted for structures and 3×3 for energies, which are extrapolated from a Gaussian smearing of 0.2 eV. Each energy had a search for lower electronic states. rev-vdW-DF2's also tested for a magnet, and the other methods have spin only where it found one. Wavenumbers are with the slab held still, so by the reduced mass the stretch of a bond to one of its atoms is too low, by up to about half where that atom is much the lighter. Reactants and products are each at their lowest found, and apart, from runs that aren't among those timed here. Atoms count as bonded within 1.22 times the sum of their covalent radii plus 0.1 Å, and hollows of different stacking aren't told apart.", "search": "The learned potential PET-MAD began 18 scans and 40 guesses with the bonds half made, and refined the lowest, which it also tried at 24 other places. Another learned potential climbed from 32 copies of the lowest tops. DFT tried 2 of the lowest paths, and a lower one may exist. Moves between sites and conformers are taken to be faster than the step. One calculator jumped between all these structures, which is the likely cause of any warning on its trajectory's energy.", "known_errors": ["Against 15 barriers of small molecules on Ru, Rh, Ir and NiAl, derived from measurements (three are those of functionals that match molecular beams, one of them RPBE), the mean absolute error was 0.41 eV (46% of the mean size) in rev-vdW-DF2, 0.50 (55%) in r²SCAN+rVV10, 0.35 (39%) in optB88-vdW and 0.16 (18%) in RPBE. On average rev-vdW-DF2 put the 7 from the gas 0.56 eV (77%) too low, the 5 splittings on the surface 0.29 eV (31%) too low and the 3 recombinations 0.28 eV (22%) too high. In rev-vdW-DF2, 29 differences between them of over 0.2 eV (0.87 on average) were 58% off, and 86% had the right sign. So rev-vdW-DF2 missed our pass mark (0.2 eV and 25%, with differences under 50% off and 85% right in sign). RPBE met it. Trends between faces are barely tested. No measured case had a halogen, a precursor or a large ligand, or was on Mo or a silicide.", "In all 26 whole reactions that were checked against tabulated enthalpies (of metal halides, carbonyls and RuO₄), all four methods put the way from the gaseous precursor to the film too far uphill, by a mean 1.6 to 1.9 eV a molecule (47% to 57% of the mean size). Their spread doesn't show this error, and how it's shared among the steps is unknown.", "A random 162 steps were searched again on PET-MAD alone, about three times as hard and from another seed. In rev-vdW-DF2 its top was over 0.1 eV lower (about 14% of a typical barrier) in 24, and that much higher in 11. Only 10 of the lower ones were converged saddles that lead to the products, and those were at most 0.5 eV lower.", "As a test of the program alone, VASP made r²SCAN+rVV10 single points on the same structures for 1099 steps of smaller fragments without spin. Its barriers differed from our DFT code's by a mean 0.004 eV (0.6% of their mean size), and by at most 0.03."], "outcome": "The top is a saddle that was converged on DFT's forces, with a negative curvature along its mode. DFT relaxations from its two sides gave the structures before and after it. Those could stop at 0.05 eV/Å, so either may be a shelf and no true minimum.", "top_above_the_reactants_eV": {"rev-vdW-DF2": 1.78, "r²SCAN+rVV10": 1.74, "optB88-vdW": 1.73, "RPBE": 1.71, "range": "0.07 eV, 4% of their mean size (0.05 eV without RPBE)"}, "reaction_energy_eV": {"rev-vdW-DF2": 1.03, "r²SCAN+rVV10": 0.89, "optB88-vdW": 0.97, "RPBE": 0.53, "range": "0.50 eV, 58% of their mean size (0.14 eV without RPBE)", "signs": "agree"}, "rates": {"about": "By transition-state theory, at kT/h over the highest in free energy of the top and the two sides, with no tunnelling, diffusion or count of equivalent paths. Where two fragments meet, a constant is per site, and is to be multiplied by both coverages. The adsorbate's atoms vibrate harmonically on a rigid slab, with imaginary modes and those under 50 cm⁻¹ raised to that, which understates the entropy of what is loosely bound.", "°C": [200, 300, 400], "forward": {"rev-vdW-DF2_zero_point_change_to_the_top_eV": -0.02, "rev-vdW-DF2_prefactor_over_the_top_at_300_°C_per_s": "5.7e+12", "log10_rate_constant_per_s": {"rev-vdW-DF2": [-6.1, -2.8, -0.4], "r²SCAN+rVV10": [-5.6, -2.4, -0.1], "optB88-vdW": [-5.5, -2.3, 0.0], "RPBE": [-5.3, -2.1, 0.1], "range": [0.8, 0.7, 0.5], "range_without_RPBE": [0.6, 0.5, 0.4]}}, "backward": {"rev-vdW-DF2_zero_point_change_to_the_top_eV": 0.0, "rev-vdW-DF2_prefactor_over_the_top_at_300_°C_per_s": "3.7e+11", "log10_rate_constant_per_s": {"rev-vdW-DF2": [3.6, 5.0, 6.0], "r²SCAN+rVV10": [2.6, 4.1, 5.2], "optB88-vdW": [3.6, 4.9, 5.9], "RPBE": [-0.9, 1.3, 2.8], "range": [4.5, 3.7, 3.2], "range_without_RPBE": [1.0, 0.9, 0.8]}}}, "in_rev-vdW-DF2": {"apart": {"HfF2*": "Hf to 4 Hf and 1 N; F to 1 Hf (×2)", "HfF*": "Hf to 4 Hf and 1 N", "F*": "F to 1 Hf"}, "along_the_path": {"before": {"eV_against_the_top_on_the_structures_mesh": -0.81, "parting_Hf1–F3_Å": 2.11, "bonded": "Hf to 4 Hf and 1 N; F to 1 Hf (×2)"}, "top": {"eV_against_the_top_on_the_structures_mesh": 0.0, "parting_Hf1–F3_Å": 3.51, "bonded": "Hf to 4 Hf and 1 N; F to 1 Hf; F to 2 Hf"}, "after": {"eV_against_the_top_on_the_structures_mesh": -0.66, "parting_Hf1–F3_Å": 5.04, "bonded": "Hf to 4 Hf and 1 N; F to 1 Hf (×2)"}}, "at_the_top": {"bonds_to_the_slab_Å": {"Hf1–N(s)": [2.08], "Hf1–Hf(s)": [3.01, 3.09, 3.13, 3.15], "F2–Hf(s)": [2.23], "F3–Hf(s)": [2.12, 2.59]}, "own_bonds_Å": {"Hf1–F2": 2.05}, "bader_charge_e": -0.78, "bader_charges_e": {"Hf1": 0.78, "F2": -0.78, "F3": -0.79}, "work_function_eV": {"clean": 2.87, "with_it": 3.22}, "d_band_centre_of_the_bonded_atoms_when_clean_eV": 1.44, "moment_of_the_cell_μB": 0.39, "largest_move_of_a_slab_atom_Å": 0.26, "wavenumbers_cm-1": "82i 69 75 140 146 215 258 373 423", "structure_Å": "Hf1 0.00 0.00 2.04; F2 -1.01 -1.78 2.16; F3 -3.42 0.73 1.80; Hf(s) -2.21 1.13 0.11; Hf(s) 0.89 2.17 -0.03; Hf(s) 1.98 -0.92 -0.03; Hf(s) -1.14 -1.96 -0.06; N(s) -0.12 0.10 -0.03; Hf(s) -5.12 0.13 -0.06"}}, "run_times": ["a search for a fragment's poses with the learned potential PET-MAD (83 atoms): 328 s on 16 vCPUs (AMD EPYC).", "a search for a step's saddles with the learned potential PET-MAD (83 atoms): 1,533 s on 16 vCPUs (Intel Xeon).", "rev-vdW-DF2 search for a saddle and its ends in our DFT code, with the learned potential PET-MAD choosing the steps (83 atoms): 3,159 s on 16 vCPUs (Intel Xeon).", "rev-vdW-DF2 relaxation of a slab in our DFT code (80 atoms): 41 s on 16 vCPUs (AMD EPYC).", "rev-vdW-DF2 single point on a slab in our DFT code, with a search for lower electronic states, 3 runs (80 to 83 atoms): 50 to 1,753 s each on 16 vCPUs (AMD EPYC, Intel Xeon).", "r²SCAN+rVV10 single point on a slab in our DFT code, with a search for lower electronic states, 2 runs (80 to 83 atoms): 185 to 1,210 s each on 16 vCPUs (AMD EPYC, Intel Xeon).", "optB88-vdW single point on a slab in our DFT code, with a search for lower electronic states, 2 runs (80 to 83 atoms): 68 to 830 s each on 16 vCPUs (AMD EPYC, Intel Xeon).", "RPBE single point on a slab in our DFT code, with a search for lower electronic states, 2 runs (80 to 83 atoms): 60 to 857 s each on 16 vCPUs (AMD EPYC, Intel Xeon).", "searches for saddles and their ends with a learned potential, and not DFT (83 atoms): 13 s on one shared H100.", "rev-vdW-DF2 force constants of an adsorbate by finite differences in our DFT code (83 atoms): 2,140 s on 16 vCPUs (Intel Xeon)."]}